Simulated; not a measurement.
{"formula": "Ca2RhZn3", "space_group": "R-3m", "property": "surface energy and work function", "of": {"face": "(1 0 -1 1)", "termination": "half a plane of Zn, with Ca at 0.56 Å beneath it as cut"}, "method": {"name": "r²SCAN on a slab", "program": "dft", "known_error": "In our r²SCAN tests, work functions were 0.2 eV too low on average and up to 0.7 (37 faces of 16 crystals), and five elements' mean surface energies within 21% of measurement; compounds' are untested."}, "notes": ["The surface stress is rough: in our test on one face of a metal, it went from 0.8 to 1.9 N/m with the mesh and the thickness.", "The cut leaves half of one plane on each side, and a face that ends in a whole plane can have very different values.", "The cut breaks 27.6 Ca–Zn (3.15 to 3.18 Å), 11.8 Ca–Ca (3.28 to 3.40 Å), 7.9 Ca–Rh (3.15 Å), 7.9 Zn–Zn (2.69 Å) and 3.9 Rh–Zn (2.71 Å) bonds per nm², for the two new faces together.", "The slab is bare and stoichiometric. A learned potential (PET-OMat) chose its cut and starting positions, from which r²SCAN relaxed it. A reconstruction may have been missed, and no other thickness was tried."], "caution": "The crystal's structure or ground state is in some doubt; see the notes after the results.", "structure": {"cell": {"a": 5.382, "c": 13.322}, "sites": [["Ca", "6c", 0, 0, 0.3722], ["Rh", "3a", 0, 0, 0], ["Zn", "9d", 0.5, 0, 0.5]], "relaxed_in": "r²SCAN", "starting_structure": "a calculated one from the Alexandria database", "slab": {"atoms": 48, "thickness_A": 17.6, "surface_cell": {"a": 5.42, "b": 9.34, "gamma": 90.5}}}, "values": {"surface_energy_J_per_m2": 0.84, "work_function_eV": 2.58, "tensile_surface_stress_averaged_over_directions_N_per_m": 1.9, "outer_atoms_move_out_from_slab_middle_A": {"Zn": -0.31}}, "ground_state": {"method": "r²SCAN", "program": "dft", "energy_above_hull_meV_per_atom": 25, "magnetic_order": "none"}, "notes_on_the_results": {"notes": ["Another cut of this face gives 0.87 J/m², as the mean of its two sides.", "The remaining notes are on the crystal's structure and ground state.", "The crystal lies 25 meV per atom above another structure of this formula, one built by analogy with a form of Ca₂RhAl₃, in space group P6_3/mmc."]}, "run_times": {"this_property": ["The learned potential PET-OMat, first guess at the structure, which DFT may not use (6 atoms): 8 s on 4 vCPUs (AMD EPYC).", "The learned potential PET-OMat, screening and relaxations of candidate slabs, 3 runs (at most 112 atoms): from 44 s (1 face) to 5.2 min (12 faces) on 16 vCPUs (AMD EPYC), summing to 6.8 min.", "r²SCAN relaxation in a fixed cell (24 atoms, 49 k-points, cell with vacuum, 4 steps): 1.7 min on 4 vCPUs (AMD EPYC 9R45).", "r²SCAN relaxation in a fixed cell (48 atoms, 28 k-points, cell with vacuum, 4 steps): 62 s on 16 vCPUs (AMD EPYC).", "r²SCAN relaxation in a fixed cell (48 atoms, 28 k-points, cell with vacuum, 5 steps): 5 s on one H100 GPU.", "r²SCAN single point, 3 runs (cell with vacuum): from 47 s (48 atoms, 55 k-points) to 67 s (48 atoms, 60 k-points) on 16 vCPUs (AMD EPYC), summing to 2.8 min.", "r²SCAN single point, 3 runs: from 35 s (6 atoms, 1,815 k-points) to 90 s (12 atoms, 900 k-points) on 4 vCPUs (AMD EPYC 9R45), summing to 3.2 min.", "r²SCAN relaxation in a fixed cell, 3 runs (cell with vacuum): from 29 s (24 atoms, 49 k-points, 4 steps) to 2.6 min (48 atoms, 28 k-points, 5 steps) on 16 vCPUs, summing to 3.8 min.", "r²SCAN single point, 4 runs: from 17 s (24 atoms, 121 k-points, cell with vacuum) to 2.2 min (48 atoms, 66 k-points, cell with vacuum) on 16 vCPUs, summing to 4.2 min.", "r²SCAN single point, 2 runs (6 atoms): 51 s (1,815 k-points) and 83 s (1,870 k-points) on 4 vCPUs (Intel Xeon).", "Together these used 5.5 vCPU-hours and 5 s of an H100.", "These runs were for 6 cuts of its faces together."]}}